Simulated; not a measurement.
{"formula": "La2YHfAs4", "space_group": "P2/m", "property": "electric field gradients and quadrupole couplings", "method": {"name": "r²SCAN+rVV10", "program": "dft", "known_error": "In our tests on 74 crystals, 83 quadrupole couplings of various elements lay typically 10% from the measured ones, and within 25% four times in five, though small ones can be far off."}, "notes": ["The gradients are for atoms at rest. Vzz is the tensor's principal value of largest size. A coupling is the size of eQVzz/h, for the isotope's tabulated quadrupole moment Q (Stone, IAEA, INDC(NDS)-0833, 2021). A site's number counts its element's sites in the structure's order.", "Spin–orbit coupling is left out, which can move the gradients at and beside Hf. In our tests it moved some heavy elements' by next to nothing, and Bi's in Bi₂Se₃ by over half."], "caution": "Some of these results are doubtful; see the notes after them.", "structure": {"cell": {"a": 7.157, "b": 4.124, "c": 7.212, "beta": 109.13}, "sites": [["La", "1a", 0, 0, 0], ["La", "1e", 0.5, 0.5, 0], ["Y", "1f", 0, 0.5, 0.5], ["Hf", "1g", 0.5, 0, 0.5], ["As", "2m", 0.2531, 0, 0.7279], ["As", "2n", 0.2687, 0.5, 0.2779]], "relaxed_in": "r²SCAN+rVV10", "starting_structure": "a calculated one from the Alexandria database"}, "values": {"sites": {"La1": {"Vzz_1e21_V_per_m2": -0.9, "asymmetry": 0.34, "isotope": "139La", "quadrupole_coupling_size_MHz": 4.47, "highest_NQR_line_MHz": 0.947}, "La2": {"Vzz_1e21_V_per_m2": 0.9, "asymmetry": 0.98, "isotope": "139La", "quadrupole_coupling_size_MHz": 4.48, "highest_NQR_line_MHz": 0.861}, "Y": {"Vzz_1e21_V_per_m2": 0.85, "asymmetry": 0.74}, "Hf": {"Vzz_1e21_V_per_m2": -3.36, "asymmetry": 0.68, "isotope": "177Hf", "quadrupole_coupling_size_MHz": 274, "highest_NQR_line_MHz": 55.9}, "As1": {"Vzz_1e21_V_per_m2": 2.79, "asymmetry": 0.07, "Vzz_axis": "along its bonds to Hf and La", "isotope": "75As", "quadrupole_coupling_size_MHz": 21.0, "highest_NQR_line_MHz": 10.5}, "As2": {"Vzz_1e21_V_per_m2": -3.01, "asymmetry": 0.37, "Vzz_axis": "along its bonds to La and Y", "isotope": "75As", "quadrupole_coupling_size_MHz": 22.6, "highest_NQR_line_MHz": 11.6}}}, "ground_state": {"method": "r²SCAN+rVV10", "program": "dft", "energy_above_hull_meV_per_atom": 20, "magnetic_order": "none"}, "notes_on_the_results": {"notes": ["By Löwdin's projections, As1's p orbital along the axis of Vzz holds 1.32 electrons, and the two across it 1.33 each on average; As2's p orbital along the axis of Vzz holds 1.32 electrons, and the two across it 1.31 each on average. These counts move charge from anions to cations, so they compare only between sites with like neighbours, and to about 0.03 electron. In our tests an imbalance of under 0.2 electron followed the gradient poorly.", "At La1, La2, Y and Hf, a coarser mesh of k-points may change the gradient by up to a quarter, or by 0.04 × 10²¹ V/m² where it is small.", "Where the asymmetry is near 1, Vzz's sign and axis say little."]}, "run_times": {"this_property": ["r²SCAN+rVV10 single point with electric field gradients, 2 runs (8 atoms): 23 s (972 k-points) and 38 s (1,920 k-points) on 16 vCPUs (AMD EPYC).", "r²SCAN+rVV10 single point (8 atoms, 420 k-points): 19 s on 16 vCPUs (AMD EPYC).", "Together these used 21 vCPU-minutes."]}}